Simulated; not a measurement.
{"formula": "Ca2YAgTe4", "space_group": "P2/m", "property": "electric field gradients and quadrupole couplings", "method": {"name": "r²SCAN+rVV10", "program": "dft", "known_error": "In our tests on 74 crystals, 83 quadrupole couplings of various elements lay typically 10% from the measured ones, and within 25% four times in five, though small ones can be far off."}, "notes": ["The gradients are for atoms at rest. Vzz is the tensor's principal value of largest size. A coupling is the size of eQVzz/h, for the isotope's tabulated quadrupole moment Q (Stone, IAEA, INDC(NDS)-0833, 2021). A site's number counts its element's sites in the structure's order.", "Spin–orbit coupling is left out, which can move the gradients at and beside Te. In our tests it moved some heavy elements' by next to nothing, and Bi's in Bi₂Se₃ by over half.", "The remaining notes are on the crystal's structure and ground state.", "r²SCAN+rVV10 puts Cu's and Ag's filled d levels too high, so such a compound's gap is typically 0.6 to 1.1 eV too narrow, and can close."], "structure": {"cell": {"a": 7.625, "b": 4.421, "c": 7.646, "beta": 109.69}, "sites": [["Ag", "1a", 0, 0, 0], ["Ca", "1e", 0.5, 0.5, 0], ["Ca", "1g", 0.5, 0, 0.5], ["Y", "1f", 0, 0.5, 0.5], ["Te", "2m", 0.2437, 0, 0.7455], ["Te", "2n", 0.2371, 0.5, 0.2452]], "relaxed_in": "r²SCAN+rVV10", "starting_structure": "a calculated one from the Alexandria database"}, "values": {"sites": {"Ag": {"Vzz_1e21_V_per_m2": 2.65, "asymmetry": 0.08}, "Ca1": {"Vzz_1e21_V_per_m2": -0.48, "asymmetry": 0.05, "Vzz_axis": "towards a neighbouring Te", "isotope": "43Ca", "quadrupole_coupling_size_MHz": 0.476, "highest_NQR_line_MHz": 0.102}, "Ca2": {"Vzz_1e21_V_per_m2": -0.07, "asymmetry": 0.55, "Vzz_axis": "at 60° to its shortest bond (to Te)", "isotope": "43Ca", "quadrupole_coupling_size_MHz": 0.069, "highest_NQR_line_MHz": 0.014}, "Y": {"Vzz_1e21_V_per_m2": -2.44, "asymmetry": 0.05}, "Te1": {"Vzz_1e21_V_per_m2": -4.37, "asymmetry": 0.3}, "Te2": {"Vzz_1e21_V_per_m2": -0.88, "asymmetry": 0.05}}}, "ground_state": {"method": "r²SCAN+rVV10", "program": "dft", "energy_above_hull_meV_per_atom": 62, "magnetic_order": "none"}, "run_times": {"this_property": ["r²SCAN+rVV10 single point with electric field gradients (8 atoms, 144 k-points): 20 s on 4 vCPUs (AMD EPYC)."]}}